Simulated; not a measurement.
{"title": "A matched pair for the selective deposition of Mo: MoF₆, with no inhibitor, on W(110) and on Si₃N₄", "precursor": "MoF₆ [molybdenum hexafluoride]", "co-reactant": "H₂ [hydrogen]", "series": ["Selective deposition: MoF₆ [molybdenum hexafluoride], with no inhibitor, on two surfaces. The first is each member in turn, and the second is amorphous Si₃N₄ with 4.3 NH₂ and 4.3 NH per nm²", "Selective deposition: each precursor, with no inhibitor, on two surfaces. The first is bare W(110), and the second is amorphous Si₃N₄ with 4.3 NH₂ and 4.3 NH per nm²"], "method": "Plane-wave PAW DFT, on periodic slabs. Learned potentials quenched any glass and proposed the poses and paths, and r²SCAN+rVV10 refined the lowest, so it gives the structures, bond lengths and charges. The other functionals' energies are single points on those structures, with hybrids only where the slab has a gap. A lower pose or path may exist, and only a few sorts of first reaction were searched.", "known_errors": "Such calculations failed our test of whether they predict a measured selectivity. A kinetic rule, which we fixed beforehand, turned their energies into a call of growth on one surface, on the other, or with no selectivity. It was right for 22 of 50 published cases (44%), where always saying “no selectivity” is right for 25. Of the 25 selective cases it got 6 and had 3 backwards, and it called 9 of the other 25 selective. Where all the functionals agreed it was right for 19 of 38. On 24 further cases it got 11, as does that same guess. This tests the slabs, the energies and that rule together, and says nothing of any one energy's accuracy. The simpler comparisons of rates that are given here weren't tested themselves, and neither they nor the methods' agreement should be read as a forecast of whether or where a film grows. Each surface is one small, ideal patch, which is taken to stay as it is. A rate is that of the most reactive site that was found, however scarce, so a face with few such sites can seem as reactive as one with many. Steps, grain boundaries, dirt, later reactions, the precursor's decomposition in the gas and the growth of nuclei are left out, so a ratio of first steps' rates isn't a film's selectivity. This method's transition states missed our check against measurements: r²SCAN+rVV10 put 18 of 19, mostly of small molecules on silicon and metals, lower against the gas than experiments do, and was off by 0.38 eV on average (76% of their mean size, or 3.7 decades in a rate at 250 °C), and rev-vdW-DF2 by 0.30 eV (59%). A second check judged r²SCAN+rVV10's mean errors by pass marks that we fixed beforehand. Its measurements are mostly of small molecules, and its desorptions mostly of weakly bound ones, near 200 K. The 55 free-energy barriers to desorption from metals were 22% off, mostly too high, which passes, but is no better than guessing one value for all (rev-vdW-DF2 was 30% off, mostly too low, and misses). Without Au and Ag r²SCAN+rVV10's error is 32%, which would miss. The 31 on bare oxides and graphite were 18% off, which passes (rev-vdW-DF2 was 29% off, and misses). The 20 prefactors of desorption were 1.5 decades off, mostly too high, which only just passes, but is no better than guessing one value for all. The 16 free-energy barriers to a first reaction on metals were 26% off, mostly too low, which misses (rev-vdW-DF2 was 26% off, mostly too low, and misses). The 14 free-energy barriers to a layer's decomposition on metals were 51% off, mostly too high, which misses, and is no better than guessing one value for all (rev-vdW-DF2 was 50% off, and misses). The worst was four times too high, in a perfect layer that left its fragments no free site, and 3 more layers gave no value. The 10 chances that a precursor reacts at a collision were 4.2 decades off, too high in 8, which misses, and is no better than guessing one value for all (rev-vdW-DF2 was 4.0 decades off, too high in 8, and misses). About half of those references are our estimates from the dose that saturates a face, whereas the calculation is for its best site. The 12 chances that H₂ or CH₄ reacts at a collision with a metal were 1.6 decades off, too high in 12, which passes (rev-vdW-DF2 was 1.0 decades off, too high in 10, and passes). The 43 full layers' densities were 27% off, which misses. On metals the outcome was right for 42 of 43 molecules that react on heating, and 18 of 27 that leave whole, which misses. Another 5 of its slowest cases hadn't ended. No rate was checked for a precursor of Mo, Ru or Hf, on a native oxide, or for any precursor on a layer. The Si₃N₄ slab isn't in its lowest form. The values here count from the slab as it was prepared, unless they say otherwise.", "definitions": "Energies are electronic ones, in eV, with no zero-point term. A binding energy, a top and a reaction energy count from the surface and the molecule apart, and are negative where they lie lower. A reaction's top is its highest saddle, or what stands in for one, and its products may lie higher still. Its barrier is that top above the whole molecule's bound state, as it's given. No barrier was searched between that state and the gas or a path's start, so the desorption barrier is taken as the binding's size. A reaction's values are those of the site where its path was followed, and its product may lie lower at another. A table of the fastest reaction's rates takes each method's own fastest at each temperature. A star marks what is bound to the surface, and ·H a molecule or ligand that has taken up a hydrogen.", "rates": {"about": "Rates are by transition-state theory, from each named method's energies on r²SCAN+rVV10's structures, with a value for each temperature. The spread is the range of the methods' logarithms. rev-vdW-DF2 and optB88-vdW are close kin, so their agreement shows little. Gases are ideal, with their translation, rigid rotation, symmetry number and spin. Calculated vibrations are r²SCAN+rVV10's harmonic ones, of the whole molecule and of the surface's light atoms that it engages. A small imaginary one counts as real, and any under 50 cm⁻¹ is raised to that. Estimated vibrations come from a rule of ours, which turns a gas's rigid motions into soft vibrations and is fitted to calculated ones, so their prefactors are only typical ones. On 919 calculated states, most of them outside that fit, it misses the free energy's thermal part by 12% on average (about 13-fold in a rate at 280 °C), and by far more with bulky ligands, so it's shifted to match a like calculated state where there is one. Every site is taken to cover 0.2 nm², to match the calculated one, to ignore its neighbours and to trap each molecule that strikes it while it's empty. Desorption follows from that by detailed balance. “At once” marks a constant over kT/h, about 10¹³ s⁻¹, where this theory fails and no spread is given. A reaction's rate is how fast an unreacted site is converted for good, if that were its only reaction. A product can fall back until its by-product leaves, or until a further step uses it up, which is assumed to take a second. Only the time that a site spends unreacted is counted, so a rate can exceed that step's. An H atom that splits off an arriving molecule on a metal is assumed not to return. The rate includes the wait for a molecule, so it can't exceed the collisions, and methods that all reach that limit may still differ on the barrier. Tunnelling, other conformers and a weakly bound molecule's free gliding are left out, so the spread isn't the whole error. These are single steps on an ideal face, and not rates of growth.", "celsius": [250, 400, 550], "pressures_Pa": {"precursor": 10, "co-reactant": 100}}, "surfaces": {"W(110)": {"is": "bare W(110)", "work_function_eV": {"r²SCAN+rVV10": 4.99}}, "Si₃N₄": {"is": "amorphous Si₃N₄ with 4.3 NH₂ and 4.3 NH per nm²", "note": "This is one patch of 1.2 nm² of one glass, whose sites differ from each other and from other patches'. Its top has tetrahedra that share an edge, which may be unusually reactive.", "slab's_band_edges_from_the_vacuum_eV": {"r²SCAN+rVV10": {"highest_filled": -4.53, "lowest_empty": -0.76}, "HSE06-D3(BJ)": {"highest_filled": -5.15, "lowest_empty": -0.75}}}}, "precursor_on_the_clean_surfaces": {"W(110)": {"cell": "1.13 nm², 64 atoms before the gas, 3×3 k-points and 570 eV", "whole_molecule": {"held_by": "4 bonds between its F and the face's W and 2 bonds between its Mo and the face's W", "shortest_distances_Å": {"its F to the face's W": 2.05, "its Mo to the face's W": 3.19}, "its_most_stretched_bond": "Mo–F, by 15%", "bader_charge_of_the_bound_molecule_e": -1.7, "binding_energy_eV": {"r²SCAN+rVV10": -3.48, "rev-vdW-DF2": -2.59, "optB88-vdW": -2.76, "spread": "0.89 eV (26%)"}, "vibrations": "calculated", "desorption": {"log10_prefactor_per_second_at_400_C": 16.0, "log10_rate_constant_per_second": {"r²SCAN+rVV10": [-16.4, -9.1, -4.5], "rev-vdW-DF2": [-7.8, -2.4, 0.9], "optB88-vdW": [-9.4, -3.7, -0.1], "spread": [8.6, 6.7, 5.4]}}}, "fastest_reaction_by_r²SCAN+rVV10_at_400_C": {"equation": "MoF₆ → MoF₄* + F* + F*, in which further bonds part too", "doubts": ["Some of these results are doubtful; see the notes after them."], "sort": "scission of its Mo–F bond", "lengths_at_its_top_Å": {"Mo–F, parting": 2.26}, "bader_charge_of_the_gas's_atoms_at_its_end_e": -3.01, "barrier_eV": {"r²SCAN+rVV10": 0.24, "rev-vdW-DF2": -0.02, "optB88-vdW": 0.05, "spread": "0.26 eV (108%)"}, "reaction_energy_eV": {"r²SCAN+rVV10": -5.88, "rev-vdW-DF2": -4.99, "optB88-vdW": -5.07, "spread": "0.89 eV (15%)"}, "vibrations": "calculated and estimated", "log10_prefactor_per_second_at_400_C": 12.7, "notes_on_the_results": {"doubts": ["One of its bonds parts where no saddle was located, so its saddle is that of another stage.", "Its saddle is very loose, or another motion's.", "Bonds other than its own changed too, and the energies include that.", "Its reaction energy is that of a lower form of the product, to which no way was calculated."]}}, "other_reactions": [{"equation": "MoF₆ → MoF₄* + F* + F*", "doubts": ["Some of these results are doubtful; see the notes after them."], "r²SCAN+rVV10": {"reaction_energy_eV": -5.97}, "notes_on_the_results": {"doubts": ["No path was found.", "Its reaction energy is that of a lower form of the product, to which no way was calculated."]}}]}, "Si₃N₄": {"cell": "1.16 nm², 105 atoms before the gas, 1×1 k-points and 570 eV", "whole_molecule": {"held_by": "1 bond between its Mo and the face's N and 4 hydrogen bonds between its F and the face's H", "shortest_distances_Å": {"its Mo to the face's N": 2.32, "its F to the face's H": 2.12}, "bader_charge_of_the_bound_molecule_e": -0.38, "binding_energy_eV": {"r²SCAN+rVV10": -1.23, "rev-vdW-DF2": -0.95, "optB88-vdW": -1.14, "HSE06-D3(BJ)": -1.15, "spread": "0.28 eV (23%)"}, "vibrations": "calculated", "desorption": {"log10_prefactor_per_second_at_400_C": 17.3, "log10_rate_constant_per_second": {"r²SCAN+rVV10": [7.0, 9.3, 10.8], "rev-vdW-DF2": [9.7, 11.4, 12.5], "optB88-vdW": [7.9, 10.0, 11.3], "HSE06-D3(BJ)": [7.8, 9.9, 11.3], "spread": [2.7, 2.1, 1.7]}}}, "fastest_reaction_by_r²SCAN+rVV10_at_400_C": {"equation": "N–H* + MoF₆ → N–MoF₅* + HF", "doubts": ["Some of these results are doubtful; see the notes after them."], "sort": "exchange of its F with the face's N–H", "lengths_at_its_top_Å": {"N–H, parting": 1.43, "Mo–F, parting": 1.9, "Mo–N, forming": 2.2}, "barrier_eV": {"r²SCAN+rVV10": 0.59, "rev-vdW-DF2": 0.58, "optB88-vdW": 0.62, "HSE06-D3(BJ)": 0.6, "spread": "0.04 eV (7%)"}, "reaction_energy_with_the_by_product_in_the_gas_eV": {"r²SCAN+rVV10": -0.37, "rev-vdW-DF2": -0.33, "optB88-vdW": -0.47, "HSE06-D3(BJ)": -0.64, "spread": "0.31 eV (84%)"}, "desorption_barrier_of_the_by_product_eV": {"r²SCAN+rVV10": 0.44, "rev-vdW-DF2": 0.39, "optB88-vdW": 0.44, "HSE06-D3(BJ)": 0.35, "spread": "0.09 eV (20%)"}, "vibrations": "calculated", "log10_prefactor_per_second_at_400_C": 12.1, "notes_on_the_results": {"doubts": ["Another proposed path, which might be lower, came to nothing in DFT."]}}, "other_reactions": [{"equation": "MoF₆ → MoF₅* + F*, opening one of the face's Si–N bonds", "r²SCAN+rVV10": {"reaction_energy_eV": -1.85}, "notes_on_the_results": {"doubts": ["At 400 °C its product mostly falls back."]}}]}}, "co_reactant_on_the_clean_surface": {"W(110)": {"cell": "1.13 nm², 64 atoms before the gas, 3×3 k-points and 510 eV", "doubts": ["Some of these results are doubtful; see the notes after them."], "whole_molecule": {"held_by": "2 bonds between its H and the face's W", "shortest_distances_Å": {"its H to the face's W": 1.87}, "its_most_stretched_bond": "H–H, by 21%", "bader_charge_of_the_bound_molecule_e": -0.18, "binding_energy_eV": {"r²SCAN+rVV10": -0.57, "rev-vdW-DF2": -0.42, "optB88-vdW": -0.35, "spread": "0.22 eV (39%)"}, "vibrations": "calculated", "desorption": {"log10_prefactor_per_second_at_400_C": 14.6, "log10_rate_constant_per_second": {"r²SCAN+rVV10": [9.7, 10.8, 11.5], "rev-vdW-DF2": [11.1, 11.9, 12.4], "optB88-vdW": [11.8, 12.5, 12.8], "spread": [2.1, 1.7, 1.3]}}}, "fastest_reaction_by_r²SCAN+rVV10_at_400_C": {"equation": "H₂ → H* + H*", "doubts": ["Some of these results are doubtful; see the notes after them."], "sort": "scission of its H–H bond", "lengths_at_its_top_Å": {"H–H, parting": 1.04}, "bader_charge_of_the_gas's_atoms_at_its_end_e": -0.98, "barrier_eV": {"r²SCAN+rVV10": 0.03, "rev-vdW-DF2": 0.04, "optB88-vdW": 0.05, "spread": "0.02 eV"}, "top_eV": {"r²SCAN+rVV10": -0.55, "rev-vdW-DF2": -0.38, "optB88-vdW": -0.3, "spread": "0.25 eV (45%)"}, "reaction_energy_eV": {"r²SCAN+rVV10": -1.77, "rev-vdW-DF2": -1.44, "optB88-vdW": -1.34, "spread": "0.43 eV (24%)"}, "vibrations": "calculated", "log10_prefactor_per_second_at_400_C": 13.0, "notes_on_the_results": {"doubts": ["By r²SCAN+rVV10 at 400 °C its H could return within a second, so its rate holds only if that H is carried off."]}}, "log10_rate_of_the_fastest_reaction_per_site_per_second": {"r²SCAN+rVV10": [6.2, 6.2, 6.1], "rev-vdW-DF2": [6.2, 6.1, 6.0], "optB88-vdW": [6.2, 6.0, 5.8], "spread": [0.0, 0.2, 0.3]}, "notes_on_the_results": {"doubts": ["The bound molecule has a bond far longer than in the gas (H–H, by 21%), so it's only loosely called whole."]}}}, "co_reactant_on_what_the_precursor_leaves_at_250_C": {"Si₃N₄": {"the_fragment": "It's the product of N–H* + MoF₆ → N–MoF₅* + HF. The fragment is taken as given. By r²SCAN+rVV10 at 250 °C and 10 Pa it forms at 10^4.0 s⁻¹ for each site. That first reaction has doubts of its own. An atom that is called the face's may be the fragment's.", "cell": "1.16 nm², 110 atoms before the gas, 1×1 k-points and 570 eV", "whole_molecule": {"held_by": "no bond or hydrogen bond, going by distances", "shortest_distances_Å": {"its H to the face's Si": 3.14}, "bader_charge_of_the_bound_molecule_e": 0.0, "binding_energy_eV": {"r²SCAN+rVV10": -0.08, "rev-vdW-DF2": -0.09, "optB88-vdW": -0.11, "HSE06-D3(BJ)": -0.1, "spread": "0.03 eV"}, "vibrations": "calculated", "desorption": {"log10_prefactor_per_second_at_400_C": 12.4, "log10_rate_constant_per_second": {"r²SCAN+rVV10": [12.7, 12.6, 12.6], "rev-vdW-DF2": [12.6, 12.6, 12.5], "optB88-vdW": [12.4, 12.4, 12.4], "HSE06-D3(BJ)": [12.5, 12.5, 12.4], "spread": [0.3, 0.2, 0.2]}}}, "fastest_reaction_by_r²SCAN+rVV10_at_400_C": {"equation": "MoF₅* + H₂ → MoHF₄* + HF", "doubts": ["Some of these results are doubtful; see the notes after them."], "sort": "transfer of its hydrogen to the fragment's F", "lengths_at_its_top_Å": {"H–H, parting": 2.05, "Mo–F, parting": 3.18, "Mo–H, forming": 1.65}, "barrier_eV": {"r²SCAN+rVV10": 0.89, "rev-vdW-DF2": 0.95, "optB88-vdW": 1.01, "HSE06-D3(BJ)": 0.98, "spread": "0.12 eV (13%)"}, "top_eV": {"r²SCAN+rVV10": 0.81, "rev-vdW-DF2": 0.86, "optB88-vdW": 0.9, "HSE06-D3(BJ)": 0.88, "spread": "0.09 eV (11%)"}, "reaction_energy_with_the_by_product_in_the_gas_eV": {"r²SCAN+rVV10": 1.25, "rev-vdW-DF2": 1.23, "optB88-vdW": 1.31, "HSE06-D3(BJ)": 0.86, "spread": "0.45 eV (36%)"}, "the_same_with_the_product_settled_to_a_lower_form_which_the_rates_do_not_use_eV": {"r²SCAN+rVV10": 1.02, "rev-vdW-DF2": 0.99, "optB88-vdW": 1.09, "HSE06-D3(BJ)": 0.54, "spread": "0.55 eV (54%)"}, "desorption_barrier_of_the_by_product_eV": {"r²SCAN+rVV10": 0.64, "rev-vdW-DF2": 0.59, "optB88-vdW": 0.63, "HSE06-D3(BJ)": 0.6, "spread": "0.05 eV (8%)"}, "vibrations": "calculated", "log10_prefactor_per_second_at_400_C": 9.0, "notes_on_the_results": {"doubts": ["Its saddle is very loose, or another motion's."]}}, "log10_rate_of_the_fastest_reaction_per_site_per_second": {"r²SCAN+rVV10": [-6.8, -4.6, -3.3], "rev-vdW-DF2": [-7.2, -5.0, -3.6], "optB88-vdW": [-7.6, -5.2, -3.8], "HSE06-D3(BJ)": [-7.3, -5.1, -3.7], "spread": [0.8, 0.6, 0.5]}}}, "comparison": {"about": "These are calculated steps on ideal slabs, and no forecast of whether or where a film grows, even where the methods agree. A rule that we built on such steps called 22 of 50 published cases of selective deposition rightly (44%), where always saying “no selectivity” gets 25. What follows comes from the same states as the rates above. The precursor's uptake is how often an empty site gains it for at least a second. Where the bound molecule stays that long, every collision is assumed to count, less any that a calculated saddle before that state turns back. Otherwise it's the collisions times the chance of its likeliest reaction that leaves its central atom there. It has a range where a product can fall back or carry that atom off, or where the whole molecule, if it ignored its neighbours, would fill most sites but leaves within a second, as the further step that uses that state up takes a second or no time. Where r²SCAN+rVV10 has a by-product leave within that second, its calculated exit is the further step, and gives no range.", "log10_of_the_precursor's_uptake_on_W(110)_over_that_on_Si₃N₄": {"r²SCAN+rVV10": [0.2, 1.0, 1.7], "rev-vdW-DF2": [2.2, 2.9, 3.3], "optB88-vdW": [0.5, 1.8, "1.4 to 2.4"], "spread": [2.0, 1.9, 1.9]}, "at_400_C": "By r²SCAN+rVV10, on W(110) the precursor binds by 3.5 eV and stays, and is assumed to be taken up at every collision, which is an upper limit, as any barrier on its way in is left out. On Si₃N₄ the precursor is taken up by reacting (N–H* + MoF₆ → N–MoF₅* + HF), at about 10^3 s⁻¹. Its calculated uptake is at least tenfold faster on W(110) by all 3 methods. It's over 1 s⁻¹ on both by all 3 methods."}, "run_times": {"about": "Measured hours of all the calculations that this pair draws on, most of which other records share. A card is a GPU.", "programs": ["dft", "dft", "PET-MAD-S 1.6.0", "simple-dftd3 1.7"], "r²SCAN+rVV10": {"core_hours": 950.62}, "rev-vdW-DF2": {"core_hours": 34.31}, "optB88-vdW": {"core_hours": 38.84}, "HSE06-D3(BJ)": {"core_hours": 2.89, "card_hours": 0.09}, "searches, and other runs": {"core_hours": 141.84, "card_hours": 0.1}}}